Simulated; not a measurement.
{"formula": "NaBaTiNbO6", "space_group": "F-43m", "property": "effective masses", "method": {"name": "r²SCAN without spin–orbit coupling or phonons, as the bare bands' conductivity masses, averaged over each edge's carriers at 300 K", "program": "The DFT code and BoltzTraP2 26.3.1", "known_error": "In our tests against HSE06 with spin–orbit coupling, r²SCAN's mean masses were 8% off for the electrons of 12 semiconductors and 13% off for the holes of nine, which were mostly too light."}, "notes": ["The distance to the next band is the least at one k-point, among the states within 0.1 eV of the edge.", "The remaining notes are on the crystal's structure and ground state.", "The gap in r²SCAN is typically 20 to 30% too narrow, by our tests."], "structure": {"cell": {"a": 7.941}, "sites": [["Na", "4a", 0, 0, 0], ["Ba", "4b", 0.5, 0.5, 0.5], ["Ti", "4c", 0.25, 0.25, 0.25], ["Nb", "4d", 0.75, 0.75, 0.75], ["O", "24g", 0.0012, 0.25, 0.25]], "relaxed_in": "r²SCAN", "starting_structure": "a calculated one from the Materials Project"}, "values": {"electron_mass_mₑ": 0.58, "electron_density_of_states_mass_mₑ": 2.3, "effective_density_of_conduction_states_at_300_K_per_cm3": 8.9e+19, "conduction_bottom_at": "Γ", "distance_to_the_next_conduction_band_eV": 0.0, "hole_mass_mₑ": 2.0, "hole_density_of_states_mass_mₑ": 8.4, "effective_density_of_valence_states_at_300_K_per_cm3": 6.1e+20, "valence_top_at": "Γ", "distance_to_the_next_valence_band_eV": 0.0}, "ground_state": {"method": "r²SCAN", "program": "dft", "energy_above_hull_meV_per_atom": 25, "magnetic_order": "none"}, "notes_on_the_results": {"notes": ["Three bands meet at the conduction bottom, to within 5 meV.", "Three bands meet at the valence top, to within 5 meV."]}, "run_times": {"this_property": ["r²SCAN single point with band energies, 3 runs (10 atoms, 4×4×4 k-mesh): from 9 s (bands at 22 k-points) to 21 s (bands at 117 k-points) on 4 vCPUs (Intel Xeon), summing to 46 s.", "r²SCAN single point with band energies, 3 runs (10 atoms, 4×4×4 k-mesh): from 9 s (bands at 203 k-points) to 23 s (bands at 320 k-points) on 16 vCPUs (Intel Xeon), summing to 47 s.", "BoltzTraP2, band interpolation and Boltzmann transport (10 atoms, 9 bands, 477 irreducible k-points): 22 s on 4 vCPUs (AMD EPYC).", "Together these used 17 vCPU-minutes."]}}